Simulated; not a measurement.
{"formula": "YBeF5", "space_group": "C2/c", "property": "refractive index and optical absorption", "method": {"name": "r²SCAN by independent particles, moved to HSE06's gap, without excitons, local fields, phonons or spin–orbit coupling", "program": "dft", "known_error": "In our tests on 54 crystals with direct gaps over 1.2 eV, it missed the refractive index measured below the gap by 3% on average, while Abbe numbers were about a quarter too high, and absorption near the edge was often only half the measured."}, "notes": ["The onsets rest on HSE06's gap, which is too narrow in such halides, and leave out excitons, which lower a real edge and so take back part of that error. In our tests on five, that gap lay from 1.5 eV under the measured edge of absorption to 0.3 above it.", "The remaining notes are on the crystal's structure and ground state.", "The gap of a halide in r²SCAN is typically 25 to 35% too narrow, by our tests."], "values": {"refractive_index_at_long_wavelengths": 1.37, "electronic_permittivity": 1.88, "refractive_index_at_589_nm": 1.38, "refractive_index_at_589_nm_by_polarisation": {"along b": 1.37, "at 30° from c": 1.38, "at 58° from a": 1.39}, "birefringence_at_long_wavelengths": 0.014, "birefringence_at_589_nm": 0.015, "abbe_number": 100, "onset_of_direct_absorption_at_1_per_μm_eV": 10.24, "onset_above_band_gap_eV": 0.4, "onset_of_direct_absorption_at_10_per_μm_eV": 10.62, "direct_absorption_at_589_nm_per_μm": 0, "efficiency_of_an_ideal_solar_cell_0.5_μm_thick_by_direct_absorption_percent": 0.0}, "structure": {"cell": {"a": 8.119, "b": 7.472, "c": 8.012, "beta": 118.07}, "sites": [["Y", "4c", 0.25, 0.25, 0], ["Be", "4e", 0, 0.1434, 0.25], ["F", "4e", 0, 0.665, 0.25], ["F", "8f", 0.0993, 0.2579, 0.1643], ["F", "8f", 0.146, 0.0204, 0.4074]], "relaxed_in": "r²SCAN", "starting_structure": "a calculated one from the Alexandria database"}, "ground_state": {"method": "r²SCAN", "program": "dft", "energy_above_hull_meV_per_atom": 71, "magnetic_order": "none"}, "notes_on_the_results": {"notes": ["Every transition is moved up by 1.39 eV, which makes the least direct gap 9.88 eV, as in HSE06. The band gap in HSE06 is 9.84 eV, and without phonons nothing is absorbed between the two.", "The transition across r²SCAN's least direct gap, at Γ, is forbidden or nearly so: its Kane energy 2|p|²/m is under 0.01 eV. The first transition at that point whose mean Kane energy is 1 eV or more lies 0.31 eV higher.", "Direct absorption that is under 1 per μm, but can still matter in a thick piece, begins at the least direct gap of 9.88 eV.", "Some polarisation reaches 1 per μm at 10.19 eV, and at 10.34 eV all of them do, a spread of 0.15 eV. The first polarisation lies along b and the last at 29° from a, 90° apart.", "Up to 17 eV, the mean ε₂, smoothed by 0.1 eV, has peaks of 2.6 at 11.1 eV, 1.9 at 13.9 eV and 1.6 at 16.1 eV."]}, "run_times": {"this_property": ["HSE06 single point with band energies (14 atoms, 30 k-points, bands at 5 k-points): 19 s on 16 vCPUs (Intel Xeon).", "r²SCAN single point with independent-particle optics (14 atoms, 98 k-points, 113 bands, k·p interpolation between the k-points): 88 s on 4 vCPUs (Intel Xeon).", "r²SCAN single point with independent-particle optics (14 atoms, 98 k-points, 1 k-point for the optics, 47 empty bands): 30 s on 4 vCPUs (Intel Xeon).", "Together these used 13 vCPU-minutes."]}}